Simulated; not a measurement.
{"formula": "RbGdSe4", "space_group": "P4/nbm", "property": "magnetic ordering temperature, exchange couplings and magnons", "method": {"name": "r²SCAN+rVV10 fit to collinear orders' energies, with a classical Monte Carlo", "program": "The DFT code and UppASD 6.0.2", "known_error": "Our tests had too few crystals with such spins to give its error."}, "notes": ["The couplings are from the energies of collinear orders, with the relaxed crystal held. 13 runs were made, in cells of up to 24 atoms. The k-meshes have 32 to 64 points.", "The Curie–Weiss temperature is much rougher than an ordering temperature, and can have the wrong sign where couplings compete.", "A coupling's neighbours are the number of such pairs that an atom of its first site has, on average.", "With the same couplings, quantum spins S would have mean-field and Curie–Weiss temperatures (S + 1)/S times as large as these classical ones.", "The model leaves out the spins' dipolar energy, which matters where they order at a few kelvin.", "The remaining notes are on the crystal's structure and ground state.", "r²SCAN+rVV10 can choose the wrong magnetic order, or give one to a crystal that really has none."], "caution": "Some of these results are doubtful; see the notes after them.", "structure": {"origin_choice": 2, "cell": {"a": 6.286, "c": 8.52}, "sites": [["Rb", "2a", 0.25, 0.25, 0], ["Gd", "2b", 0.25, 0.25, 0.5], ["Se", "8m", 0.1151, 0.8849, 0.2972]], "relaxed_in": "r²SCAN+rVV10", "starting_structure": "a calculated one from the Open Quantum Materials Database"}, "values": {"neel_temperature_K": 2.1, "mean_field_temperature_K": 8.4, "curie_weiss_temperature_K": -16, "model_keeps_the_order": true, "magnon_bandwidth_meV": 0.57, "fastest_magnon_speed_km_per_s": 0.23, "mean_spins_with_what_they_induce_μB": {"Gd": 7.0}, "chief_couplings": [{"pair": "Gd–Gd", "distance_Å": 4.44, "neighbours": 4, "spins": "opposed", "J_meV": -0.78}, {"pair": "Gd–Gd", "distance_Å": 6.29, "neighbours": 4, "spins": "parallel", "J_meV": -0.2}, {"pair": "Gd–Gd", "distance_Å": 8.89, "neighbours": 4, "spins": "parallel", "J_meV": -0.04}]}, "ground_state": {"method": "r²SCAN+rVV10", "program": "dft", "energy_above_hull_meV_per_atom": 0, "magnetic_order": "antiferromagnetic"}, "notes_on_the_results": {"notes": ["They are fitted to E = −Σ J e·e over pairs of unit vectors, so a positive J favours parallel spins. There are 4 couplings, out to 8.9 Å, which take in those of longer bonds. Of the couplings, 1 is too small to tell from none, and taken as none. The fit misses the energies by 0.01 meV per spin, where those energies span 3.1 meV per spin.", "All of one atom's couplings add up to: Gd +2.16 meV. In such a sum each counts as positive where it favours this order. In the model, parallel spins lie 3.1 meV per spin above this order, with the structure held.", "In the model this order is stable against every small turn, so no spiral, canting or other order lies lower.", "In one direction its order has next to no stiffness, since its layers or chains are hardly coupled or since couplings cancel, and a lone layer or chain of such spins never quite orders. So the Monte Carlo's figure is only an estimate: the temperature at which the order spreads across the finite sample that was simulated, or across one of its layers. Whether and where the real crystal orders would depend on its anisotropy and on quantum fluctuations, which are left out. Couplings that oppose this order cancel 31% of those that favour it. The Monte Carlo's figure is sensitive to errors in that share.", "The magnons are from linear spin-wave theory without anisotropy. The long waves' speed in the slowest direction couldn't be settled.", "The remaining notes are on the crystal's structure and ground state.", "At its size, the gap in r²SCAN+rVV10 is typically 20 to 40% too narrow, by our tests, and can be under half the real one."]}, "run_times": {"this_property": ["r²SCAN+rVV10 single point, 2 runs (12 atoms, 64 k-points, spin-polarised): 36 to 50 s each on 4 vCPUs (Intel Xeon).", "r²SCAN+rVV10 single point, 11 runs (24 atoms, spin-polarised): from 11 s to 31 s (both of those: 32 k-points) on 16 vCPUs (Intel Xeon), summing to 4.0 min.", "UppASD, classical Heisenberg Monte Carlo temperature scan with the model's ground state and spin waves (2 spins and 12 couplings per cell, supercells of some thousands of spins): 22 s on 16 vCPUs (Intel Xeon).", "Together these used 75 vCPU-minutes."]}}